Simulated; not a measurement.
{"formula": "Ca2InAlSe5", "space_group": "Cmc2_1", "property": "Bader charges", "method": {"name": "r²SCAN+rVV10, with Bader's analysis of the density", "program": "our DFT code", "known_error": "In our tests on over 100 crystals, our DFT code's and VASP's mean charges of an element differed by 0.01 e in the median, and by about 0.3 e at most, in perchlorates, where our DFT code's match a calculation with all the electrons."}, "notes": ["Sites are numbered by element in the order of the structure's list, and are given only where an element's atoms differ by 0.05 e or more.", "A Bader charge is not an oxidation state: in a salt it's usually smaller, and in an alloy it also counts how the atoms share the space.", "Our own script averages the atoms' charges, and gives any maximum of the density on a bond between two like atoms of a non-metal or metalloid to those atoms.", "The remaining notes are on the crystal's structure and ground state.", "The gap in r²SCAN+rVV10 is typically 20 to 30% too narrow, by our tests."], "structure": {"cell": {"a": 3.936, "b": 17.817, "c": 12.493}, "sites": [["Ca", "4a", 0, 0.1085, 0], ["Ca", "4a", 0, 0.1259, 0.3525], ["In", "4a", 0, 0.2141, 0.6382], ["Al", "4a", 0, 0.4402, 0.2378], ["Se", "4a", 0, 0.0447, 0.628], ["Se", "4a", 0, 0.2821, 0.9887], ["Se", "4a", 0, 0.3114, 0.2929], ["Se", "4a", 0, 0.3608, 0.6705], ["Se", "4a", 0, 0.5026, 0.4018]], "relaxed_in": "r²SCAN+rVV10", "starting_structure": "a calculated one from the Alexandria database"}, "values": {"mean_charges_e": {"Ca": 1.53, "In": 1.24, "Al": 2.23, "Se": -1.31}, "charges_of_unlike_sites_e": {"Se1": -1.44, "Se2": -1.11, "Se3": -1.23, "Se4": -1.25, "Se5": -1.5}, "mean_basin_volumes_Å3": {"Ca": 14.4, "In": 16.7, "Al": 5.9, "Se": 33.5}}, "ground_state": {"method": "r²SCAN+rVV10", "program": "our DFT code", "energy_above_hull_meV_per_atom": 36, "magnetic_order": "none"}, "run_times": {"this_property": ["Our DFT code, r²SCAN+rVV10 single point with Bader charges (18 atoms, 120 k-points): 20 s on 16 vCPUs (AMD EPYC)."]}}